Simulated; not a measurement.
{"formula": "ZnCr2S4", "space_group": "Fd-3m", "property": "lattice thermal conductivity", "of": {"temperature_K": 600}, "method": {"name": "the phonons' Boltzmann equation with three-phonon, four-phonon and isotope scattering but none by spins, and wave-like tunnelling between branches, on forces from r²SCAN", "program": "The DFT code, phono3py 4.13 and FourPhonon 1.3, with our own scripts for the force constants", "known_error": "In our test of r²SCAN near 300 K on 44 crystals that are bonded in three dimensions, it lay typically 13% above single crystals' measured values and 50% above polycrystals', and one in ten was off by a factor of 2. None of those was a metal or a magnet, or held hydrogen."}, "notes": ["The conductivity is a mean over directions, for the perfect lattice as it is at 0 K, whether or not that survives to this temperature.", "The force constants were fitted to the forces in 44 randomly displaced supercells, with Born charges found by perturbation theory with PBEsol+U, on the crystal as relaxed in that, with a U of 2.8 eV on Cr.", "The forces are those of the ferromagnetic state that was calculated, at 0 K. Heat that the spins carry is left out, and so is their scattering of phonons. That scattering would lower the lattice's part, above all where the spins are disordered. In our test at 300 K, MnF₂, MnO and MnTe, and NiO and Fe₂O₃ with a U, came out at 0.7 to 1.4 times their measured conductivities, but Cr₂O₃ at 3.4 times.", "The strongest bonds set the cubic forces' share, which says little of a loosely held atom.", "The carriers' medians are weighted by the heat that each mode carries, and that of the free path needn't be the product of the other two. These medians follow whichever modes still carry the heat, so more scattering can raise them.", "Branches are counted from the lowest at each wavevector.", "The phonons' mesh has 729 wavevectors, and a listed mode's share of the heat is that of all its equivalent wavevectors together. The modes nearest Γ also stand for the longer waves that the mesh misses, so their shares, and those of the lowest frequencies, depend on the mesh.", "Tunnelling between branches is in the conductivity, and is left out of the shares of the heat and of the medians.", "The grains' walls are taken to scatter every phonon.", "The heat capacity and the diffusivity too are the vibrations' alone.", "Wavevectors q are in the reciprocal axes of the conventional cell.", "The remaining notes are on the crystal's structure and ground state.", "r²SCAN can choose the wrong magnetic order, or give one to a crystal that really has none."], "caution": "The crystal's structure or ground state is in some doubt; see the notes after the results.", "values": {"conductivity_W_per_m_K": 10, "isotopically_pure_conductivity_W_per_m_K": 10, "conductivity_in_100_nm_grains_W_per_m_K": 5.3, "frequency_below_which_heat_is_carried_in_100_nm_grains_cm-1": {"50%": 81, "90%": 190}, "percent_of_heat_by_the_lowest_three_branches_in_100_nm_grains": 71, "lattice_thermal_diffusivity_mm2_per_s": 4.4, "isochoric_heat_capacity_MJ_per_m3_K": 2.24, "heat_carriers": {"median_free_path_nm": 91, "median_speed_km_per_s": 3.3, "median_lifetime_ps": 21, "percent_of_heat_capacity_that_carries_half_the_heat": 0.6}, "frequency_below_which_heat_is_carried_cm-1": {"50%": 60, "90%": 158}, "percent_of_heat_by_frequency_cm-1": {"0 to 40": 24, "40 to 60": 29, "60 to 80": 17, "80 to 100": 12, "100 to 120": 5, "120 to 140": 1, "140 to 160": 4, "160 to 180": 3, "180 to 200": 2, "over 200": 4}, "percent_of_heat_by_branch": {"1": 27, "2": 34, "3": 24, "4": 1, "5": 1, "6": 0, "7 to 42": 14}, "modes_that_carry_the_most_heat": [{"branch": 3, "at": "q = (1/9, 1/9, 1/9)", "equivalent_wavevectors": 8, "frequency_cm-1": 42, "speed_km_per_s": 6.5, "lifetime_ps": 54, "percent_of_heat": 7.6}, {"branch": 1, "at": "q = (1/9, 1/9, 1/9)", "equivalent_wavevectors": 8, "frequency_cm-1": 21, "speed_km_per_s": 3.2, "lifetime_ps": 140, "percent_of_heat": 5.0}, {"branch": 2, "at": "q = (1/9, 1/9, 1/9)", "equivalent_wavevectors": 8, "frequency_cm-1": 21, "speed_km_per_s": 3.2, "lifetime_ps": 140, "percent_of_heat": 5.0}, {"branch": 1, "at": "q = (2/9, 0, 0)", "equivalent_wavevectors": 6, "frequency_cm-1": 27, "speed_km_per_s": 3.6, "lifetime_ps": 140, "percent_of_heat": 4.3}, {"branch": 2, "at": "q = (2/9, 0, 0)", "equivalent_wavevectors": 6, "frequency_cm-1": 27, "speed_km_per_s": 3.6, "lifetime_ps": 140, "percent_of_heat": 4.3}, {"branch": 2, "at": "q = (1/3, 1/9, 1/9)", "equivalent_wavevectors": 24, "frequency_cm-1": 43, "speed_km_per_s": 3.3, "lifetime_ps": 50, "percent_of_heat": 4.0}, {"branch": 3, "at": "q = (1/3, 1/9, 1/9)", "equivalent_wavevectors": 24, "frequency_cm-1": 76, "speed_km_per_s": 5.8, "lifetime_ps": 16, "percent_of_heat": 3.9}, {"branch": 2, "at": "q = (2/9, 2/9, 0)", "equivalent_wavevectors": 12, "frequency_cm-1": 39, "speed_km_per_s": 3.6, "lifetime_ps": 73, "percent_of_heat": 3.8}], "heat_capacity_weighted_anharmonic_linewidth_percent_of_frequency": 1.4, "cubic_forces_at_classical_thermal_displacements_percent_of_harmonic": 22, "four_phonon_percent_of_heat_carrying_phonons_scattering": 9, "tunnelling_percent_of_conductivity": 3}, "structure": {"origin_choice": 2, "cell": {"a": 10.004}, "sites": [["Zn", "8a", 0.125, 0.125, 0.125], ["Cr", "16d", 0.5, 0.5, 0.5], ["S", "32e", 0.2596, 0.2596, 0.2596]], "relaxed_in": "r²SCAN", "starting_structure": "a measured one from the Crystallography Open Database"}, "ground_state": {"method": "r²SCAN", "program": "dft", "energy_above_hull_meV_per_atom": 0, "magnetic_order": "ferromagnetic"}, "notes_on_the_results": {"notes": ["The conductivity would be 11% higher without four-phonon scattering, and 1% lower in the relaxation-time approximation.", "Our own correction for the longest sound waves, which phono3py's mesh samples poorly, gives 14% of the conductivity.", "Tunnelling isn't calculated again for the mean values without four-phonon scattering, with one isotope of each element and in grains, but is held at 0.34 W/(m K).", "By the fitted force constants, the lowest optical mode at Γ is 130 cm⁻¹, with 54% of its kinetic energy on Zn, 24% on Cr and 23% on S; and the lowest mode of the waves that double the cell, at L, is 78 cm⁻¹, moving the atoms mostly across the wavevector, with 42% of its kinetic energy on S, 37% on Cr and 20% on Zn.", "A separate calculation of its harmonic spectrum, by frozen waves, found no imaginary mode at its own wavevectors.", "The remaining notes are on the crystal's structure and ground state.", "The gap depends on the magnetic order: on the k-points of the final runs in r²SCAN, an order with opposed spins at +1.5 meV per Cr has a gap about 0.7 eV wider than the given order's.", "Without a U, the gap in r²SCAN of a compound with moments on an open d shell can be several times too narrow."]}, "run_times": {"this_property": ["Drawing of randomly displaced supercells: 1 s on 4 vCPUs (AMD EPYC).", "r²SCAN single point, 48 runs (spin-polarised): from 13 s (42 atoms, 9 k-points) to 1.8 min (42 atoms, 32 k-points) on 16 vCPUs, summing to 27 min.", "PBEsol+U single point, 2 runs (14 atoms, spin-polarised): 6 s (4×4×4 k-mesh) and 10 s (6×6×6 k-mesh) on 4 vCPUs (AMD EPYC).", "PBEsol+U relaxation (14 atoms, 4×4×4 k-mesh, spin-polarised, 5 steps): 12 s on 4 vCPUs (AMD EPYC).", "PBEsol+U single point with band energies, 2 runs (14 atoms, 6×6×6 k-mesh, spin-polarised): 8 s (bands at 2 k-points) and 12 s (bands at 20 k-points) on 4 vCPUs (AMD EPYC).", "PBEsol+U DFPT permittivity and Born charges with their ground state (14 atoms, 5×5×5 k-mesh, 8×8×8 k-mesh for the field's response in a reduced basis, spin-polarised): 2.1 min on 16 vCPUs (AMD EPYC).", "phono3py and FourPhonon, phonon Boltzmann transport with three-phonon scattering and randomly sampled four-phonon processes, after a fit of force constants to given forces (14 atoms, 729 three-phonon q-points): 87 s on 16 vCPUs (AMD EPYC).", "Together these used 8.2 vCPU-hours."]}}